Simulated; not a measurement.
{"formula": "Sr3SeS2", "space_group": "Immm", "property": "effective masses", "method": {"name": "r²SCAN+rVV10 without spin–orbit coupling or phonons, as the bare bands' conductivity masses, averaged over each edge's carriers at 300 K", "program": "The DFT code and BoltzTraP2 26.3.1", "known_error": "In our tests against HSE06 with spin–orbit coupling, r²SCAN's mean masses were 8% off for the electrons of 12 semiconductors and 13% off for the holes of nine, which were mostly too light."}, "notes": ["A carrier's mass is the harmonic mean over directions.", "The distance to the next band is the least at one k-point, among the states within 0.1 eV of the edge.", "Coordinates of k are in the reciprocal axes of the conventional cell.", "The remaining notes are on the crystal's structure and ground state.", "The gap in r²SCAN+rVV10 is typically 20 to 30% too narrow, by our tests."], "structure": {"cell": {"a": 4.304, "b": 6.098, "c": 12.926}, "sites": [["Sr", "2a", 0, 0, 0], ["Sr", "4i", 0, 0, 0.3279], ["Se", "2d", 0.5, 0, 0.5], ["S", "4j", 0.5, 0, 0.166]], "relaxed_in": "r²SCAN+rVV10", "starting_structure": "a calculated one from the Alexandria database"}, "values": {"electron_mass_mₑ": 0.41, "electron_masses_by_direction_mₑ": {"along b": 0.39, "along a": 0.42, "along c": 0.42}, "electron_density_of_states_mass_mₑ": 0.97, "effective_density_of_conduction_states_at_300_K_per_cm3": 2.4e+19, "conduction_bottom_at": "zone-boundary point k = (0.5, 0, 0.5)", "distance_to_the_next_conduction_band_eV": 0.63, "hole_mass_mₑ": 0.88, "hole_masses_by_direction_mₑ": {"along a": 0.68, "along c": 0.92, "along b": 1.1}, "hole_density_of_states_mass_mₑ": 1.1, "effective_density_of_valence_states_at_300_K_per_cm3": 2.8e+19, "valence_top_at": "Γ", "distance_to_the_next_valence_band_eV": 0.0}, "ground_state": {"method": "r²SCAN+rVV10", "program": "dft", "energy_above_hull_meV_per_atom": 7, "magnetic_order": "none"}, "run_times": {"this_property": ["r²SCAN+rVV10 single point with band energies (6 atoms, 72 k-points, bands at 65 k-points): 11 s on 4 vCPUs (AMD EPYC).", "r²SCAN+rVV10 single point with band energies, 5 runs (6 atoms, 72 k-points): from 6 s (bands at 242 k-points) to 8 s (bands at 320 k-points) on 16 vCPUs (AMD EPYC), summing to 34 s.", "BoltzTraP2, band interpolation and Boltzmann transport (6 atoms, 5 bands, 780 irreducible k-points): 37 s on 4 vCPUs (AMD EPYC).", "Together these used 12 vCPU-minutes."]}}